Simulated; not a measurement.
{"formula": "Cr5Te6Se2", "space_group": "C2/m", "property": "relaxed structure and formation energy", "method": {"name": "r²SCAN", "program": "dft", "known_error": "On magnetic metals in our tests, it missed measured formation enthalpies by 0.08 eV per atom and volumes by 2% on average. Its competing phases and elements may have used any of our builds. Put on one zero, their energies agreed within 0.13 meV per atom in nine of ten, but about one magnetic run in fifty ended in another state."}, "notes": ["A learned potential took the relaxation's first steps, and DFT finished it. No distortion of lower symmetry was looked for, except any that an order of spins or orbitals brings, so the crystal may be unstable against one.", "The values with spin–orbit coupling rest on a further run, with no atom moved and the spins started along c. All the others leave it out.", "The hull is built from a list of measured and predicted phases of these elements, in the same method. Most of those were relaxed by a learned potential and then loosely by DFT, which in a few left the potential's cell as it was.", "In our tests the cohesive energies of 22 transition metals missed by 0.4 eV per atom on average, and a compound carries its elements' errors in proportion.", "The states at the Fermi level are averaged over about 0.1 eV.", "A label such as Cr1 counts that element's sites, in the structure's order.", "Without a U, r²SCAN can turn an insulating sulfide or selenide with moments into a metal, as r²SCAN did GaV₄S₈ in our tests, though most such metals had no gap in HSE06 either.", "r²SCAN can give a metal moments that are too large, or that the real one lacks, and can choose the wrong order.", "r²SCAN's large moments on Cr made several metals' volumes over 5% too large in our tests."], "structure": {"cell": {"a": 12.257, "b": 7.833, "c": 8.663, "beta": 129.99}, "sites": [["Cr", "2a", 0, 0, 0], ["Cr", "4h", 0, 0.2482, 0.5], ["Cr", "4i", 0.2589, 0, 0.0009], ["Te", "4i", 0.4655, 0, 0.6776], ["Te", "8j", 0.2117, 0.2468, 0.1823], ["Se", "4i", 0.0077, 0, 0.3066]], "relaxed_in": "r²SCAN", "before_relaxation": {"source": "a calculated one from the Open Quantum Materials Database", "space_group": "C2/m", "cell": {"a": 12.09, "b": 7.774, "c": 8.66, "beta": 130.09}, "sites": [["Cr", "2a", 0, 0, 0], ["Cr", "4h", 0, 0.248, 0.5], ["Cr", "4i", 0.2577, 0, 0.0027], ["Te", "4i", 0.4625, 0, 0.6752], ["Te", "8j", 0.2095, 0.2503, 0.1809], ["Se", "4i", 0.0102, 0, 0.3084]]}}, "values": {"formation_energy_eV_per_atom": -0.514, "energy_above_hull_meV_per_atom": 25, "cohesive_energy_eV_per_atom": 3.29, "band_gap_eV": 0.0, "states_at_fermi_level_per_eV_per_atom": 0.36, "unenhanced_sommerfeld_coefficient_mJ_per_K2_per_mol_of_atoms": 0.85, "density_g_per_cm3": 6.17, "volume_Å3_per_atom": 24.51, "magnetic_order": "ferromagnetic", "kind_of_order_is_decided_in_this_method": true, "net_moment_μB_per_formula_unit": 14.61, "formation_energy_with_spin_orbit_eV_per_atom": -0.514, "band_gap_with_spin_orbit_eV": 0.0, "states_at_fermi_level_with_spin_orbit_per_eV_per_atom": 0.33, "dimensions_of_bonding": 3, "is_polar": false, "nearest_neighbours_Å": {"Cr–Se": 2.57, "Cr–Te": 2.66}, "neighbours": {"Cr1": "2 Se at 2.60 Å and 4 Te at 2.77 Å [CrSe₂Te₄ octahedron]", "Cr2": "2 Se at 2.61 Å and 4 Te (2 at 2.70 and 2 at 2.75 Å) [CrSe₂Te₄ octahedron, angles 84 to 96°]", "Cr3": "1 Se at 2.57 Å and 5 Te (1 at 2.66, 2 at 2.71 and 2 at 2.78 Å) [CrSeTe₅ octahedron, angles 87 to 94°]", "Te1": "3 Cr (1 at 2.66 and 2 at 2.70 Å)", "Te2": "4 Cr at 2.71 to 2.78 Å", "Se": "4 Cr (1 at 2.57, 1 at 2.60 and 2 at 2.61 Å)"}, "shortest_distances_of_other_pairs_Å": {"Cr–Cr": 3.17}, "lowest_mixture_of_other_formulas": [{"formula": "Cr5Te8", "space_group": "C2/m", "share_of_atoms": 0.714, "formation_energy_eV_per_atom": -0.444, "structure_is_from": "the Materials Project"}, {"formula": "Cr2Se3", "space_group": "R-3", "share_of_atoms": 0.256, "formation_energy_eV_per_atom": -0.834, "structure_is_from": "the Materials Project"}, {"formula": "CrTe3", "space_group": "P2_1/c", "share_of_atoms": 0.029, "formation_energy_eV_per_atom": -0.293, "structure_is_from": "the Materials Project"}], "energy_above_that_mixture_meV_per_atom": 25}, "notes_on_the_results": {"notes": ["Through its 4 Te and 2 Se, Cr1 shares faces with 2 Cr, and corners with 12 Cr (Cr–Se/Te–Cr 127 to 135°). Through its 4 Te and 2 Se, Cr2 shares edges with 6 Cr, and corners with 4 Cr (Cr–Se/Te–Cr 132 to 135°). Through its 5 Te and 1 Se, Cr3 shares a face with 1 Cr, edges with 6 Cr, and corners with 2 Cr (Cr–Te–Cr 127°).", "The formation energy is relative to antiferromagnetic bcc Cr, trigonal Te and trigonal Se.", "Another structure of this formula, one from OQMD in space group C2/m too but with its atoms arranged differently, lies 15 meV per atom below the crystal. That structure has a formation energy of −0.530 eV per atom and 24.9 Å³ per atom, and is listed with 13 atoms in its primitive cell. On its own mesh of k-points, that structure's gap is zero in r²SCAN (a full calculation may find another magnetic order, and a gap that differs by about 1 eV)."]}, "run_times": {"relaxation_and_ground_state": ["The learned potential PET-OMat, first guess at the structure, which DFT may not use (13 atoms): 8 s on 4 vCPUs (Intel Xeon).", "r²SCAN single point (13 atoms, 32 k-points, spin-polarised): 44 s on 4 vCPUs (Intel Xeon).", "r²SCAN single point, 28 runs (spin-polarised): from 10 s (13 atoms, 180 k-points, light settings) to 57 s (26 atoms, 80 k-points, light settings) on 16 vCPUs, summing to 13 min.", "r²SCAN relaxation, 3 runs (spin-polarised): from 19 s (13 atoms, 135 k-points, 5 steps) to 63 s (26 atoms, 144 k-points, 6 steps) on 16 vCPUs (AMD EPYC), summing to 2.0 min.", "r²SCAN single point with band energies (13 atoms, 288 k-points, bands at 213 k-points, spin-polarised): 70 s on 16 vCPUs (Intel Xeon).", "r²SCAN single point with density of states (13 atoms, 4×4×4 k-mesh, 8×8×8 k-mesh for the density of states, spin-polarised): 20 s on 16 vCPUs (AMD EPYC).", "r²SCAN+SOC single point with density of states (13 atoms, 4×4×4 k-mesh, 8×8×8 k-mesh for the density of states): 70 s on 16 vCPUs (AMD EPYC).", "Together these used 4.7 vCPU-hours."]}}